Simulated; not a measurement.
{"formula": "ZrTi3Zn", "space_group": "P-1", "property": "orbital make-up of the electronic states", "method": {"name": "r²SCAN, with Löwdin's projections of the states", "program": "our DFT code", "known_error": "In our tests on 61 crystals, our DFT code and VASP agreed within 0.05 eV on a centre and 1 point on a share nine times in ten, but another choice of orbitals often changes a share by 10 to 60% of itself, and typically moves a centre by 0.1 eV, or by 0.3 for an early metal's d and 0.7 for a metal's p."}, "notes": ["Our DFT code projects the states on free atoms' orbitals, made orthogonal by Löwdin's method, and our own script averages over energy, so counts and shares are approximate.", "A shell's centre is the mean energy of the middle 80% of its filled states, over all its element's atoms, and its marks are the means around their 10% and 90% points. Its count includes its share of the bonds, so a formally empty shell has one too.", "In our tests against measurement (in arXiv:1505.05245 and arXiv:2007.11150), r²SCAN put the d states of Zn and Cd 1.6 to 3.2 eV too high.", "Energies are from the Fermi level, and states are counted down to −17 eV. A shell may have gaps between its marks, so its centre is a mean and needn't be a level. Weight in a distant band can pull a mark far out, and the centre too.", "Densities of states are of both spins, and are converged to about 5%, except beside narrow peaks and in dips. Those at the Fermi level are averaged over about 0.1 eV, so beside a steep edge they take in its tail.", "The rest of the states lies in shells that aren't named, such as most elements' outer s, or in no orbital, as between the atoms. Most metals' empty p shells aren't projected on, so their neighbours' counts and shares take in part of that weight."], "caution": "The crystal's structure or ground state is in some doubt; see the notes after the results.", "values": {"filled_shells": {"Zr 4d": {"electrons_per_atom": 3.3, "centre_eV": -1.25, "lower_mark_eV": -3.2, "upper_mark_eV": -0.2}, "Ti 3d": {"electrons_per_atom": 3.0, "centre_eV": -1.09, "lower_mark_eV": -2.4, "upper_mark_eV": -0.2}, "Zn 3d": {"electrons_per_atom": 9.9, "centre_eV": -7.02, "lower_mark_eV": -7.3, "upper_mark_eV": -6.7}}, "states_at_the_fermi_level_per_eV_per_atom": 1.07, "mean_states_per_eV_per_atom_in_ranges_from_the_fermi_level": {"−1.5 to 0 eV": 1.3, "−0.3 to 0 eV": 1.36, "0 to 0.3 eV": 0.77, "0 to 1.5 eV": 1.01}, "shares_at_the_fermi_level_percent": {"Ti 3d": 62, "Zr 4d": 21, "the rest": 16}, "states_at_the_fermi_level_per_eV_per_atom_of_its_element": {"Zr 4d": 1.13, "Ti 3d": 1.11, "Zn 3d": 0.024}}, "structure": {"cell": {"a": 5.265, "b": 5.298, "c": 6.926, "alpha": 74.07, "beta": 73.59, "gamma": 86.78}, "sites": [["Zr", "2i", 0.4325, 0.1779, 0.1478], ["Ti", "2i", 0.1846, 0.8454, 0.596], ["Ti", "2i", 0.1855, 0.6107, 0.3007], ["Ti", "2i", 0.3376, 0.309, 0.6547], ["Zn", "1a", 0, 0, 0], ["Zn", "1c", 0, 0.5, 0]], "relaxed_in": "r²SCAN", "starting_structure": "a calculated one from the Alexandria database"}, "ground_state": {"method": "r²SCAN", "program": "our DFT code", "energy_above_hull_meV_per_atom": 74, "magnetic_order": "antiferromagnetic", "kind_of_order_is_decided_in_this_method": false}, "notes_on_the_results": {"notes": ["Within 1.5 eV of the Fermi level the density of states, per eV and atom and averaged over about 0.1 eV, is highest (1.53) at −0.50 eV. It stays above half of that from −2.12 to +0.13 eV, which reaches beyond those 1.5 eV. Within 1.5 eV of the Fermi level it is lowest (0.64) at +0.25 eV.", "The remaining notes are on the crystal's structure and ground state.", "The magnetic order is undecided, since the lowest states are too close to rank with confidence. DFT often gives a metal weak moments that the real one lacks, so this one's may not be real."]}, "run_times": {"this_property": ["Our DFT code, r²SCAN single point with density of states (10 atoms, 294 k-points, 1,859-point k-mesh for the density of states, spin-polarised): 11 min on 16 vCPUs (Intel Xeon)."]}}